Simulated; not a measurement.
{"formula": "MgCd3(SeO3)4", "space_group": "P-1", "property": "band gap", "method": {"name": "HSE06, without phonons or spin–orbit coupling, but for the values that name the coupling", "program": "dft", "known_error": "In our tests on crystals other than halides to which it gave 4 to 6 eV, HSE06 missed 14 measured band gaps by 0.4 eV on average, nearly always too narrow, and 28 edges of absorption by as much, either way."}, "notes": ["HSE06's band edges were sought on its k-mesh, at points where the ground state's bands lie at or near their edges, and where its own levels pointed to a narrower gap. So a place that symmetry doesn't fix is usually taken from those bands, and is only rough.", "Coordinates of k are in the reciprocal axes of the conventional cell."], "structure": {"cell": {"a": 8.289, "b": 8.422, "c": 9.516, "alpha": 86.2, "beta": 64.74, "gamma": 78.7}, "sites": [["Mg", "1a", 0, 0, 0], ["Mg", "1g", 0, 0.5, 0.5], ["Cd", "2i", 0.1689, 0.0321, 0.315], ["Cd", "2i", 0.2582, 0.5933, 0.1431], ["Cd", "2i", 0.3641, 0.2128, 0.9058], ["Se", "2i", 0.0172, 0.668, 0.809], ["Se", "2i", 0.2039, 0.1769, 0.6259], ["Se", "2i", 0.3701, 0.6508, 0.4101], ["Se", "2i", 0.4312, 0.7852, 0.8367], ["O", "2i", 0.0345, 0.3412, 0.6648], ["O", "2i", 0.0421, 0.3139, 0.3438], ["O", "2i", 0.0882, 0.1361, 0.1194], ["O", "2i", 0.1205, 0.0344, 0.5684], ["O", "2i", 0.1412, 0.426, 0.0528], ["O", "2i", 0.1794, 0.1135, 0.8053], ["O", "2i", 0.2159, 0.8199, 0.9809], ["O", "2i", 0.2767, 0.4998, 0.3819], ["O", "2i", 0.3277, 0.7812, 0.2732], ["O", "2i", 0.4066, 0.404, 0.6991], ["O", "2i", 0.4777, 0.052, 0.1562], ["O", "2i", 0.4788, 0.3471, 0.0594]], "relaxed_in": "r²SCAN", "starting_structure": "a measured one from the Crystallography Open Database"}, "values": {"band_gap_eV": 5.33, "gap_type": "indirect", "valence_top_at": "zone-boundary point k = (0.5, 0.5, 0.5)", "conduction_bottom_at": "near k = (0.13, −0.2, 0.08)", "least_direct_gap_eV": 5.38, "least_direct_gap_at": "near k = (0.2, −0.33, 0.12)", "band_gap_with_spin_orbit_eV": 5.33}, "ground_state": {"method": "r²SCAN", "program": "dft", "energy_above_hull_meV_per_atom": 0, "band_gap_eV": 4.32, "magnetic_order": "none"}, "notes_on_the_results": {"notes": ["Spin–orbit coupling doesn't change the gap in r²SCAN on this structure, and so is taken not to change HSE06's."]}, "run_times": {"this_property": ["HSE06 single point with band energies (40 atoms, 12 k-points, bands at 8 k-points): 86 s on 16 vCPUs (AMD EPYC).", "r²SCAN+SOC single point with band energies (40 atoms, 3×3×3 k-mesh, with a search for the band edges over many further k-points): 57 s on 16 vCPUs (AMD EPYC).", "Together these used 38 vCPU-minutes.", "Of these, the runs added for a study of the band edges with spin–orbit coupling (methods run: r²SCAN+SOC) used 15 vCPU-minutes.", "A calculation may also rest on runs that weren't added for it."]}}